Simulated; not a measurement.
{"formula": "YAg3Ni4O12", "space_group": "Im-3", "property": "plasma frequency and Fermi velocity", "method": {"name": "r²SCAN+U (U = 2.4 eV on Ni)", "program": "The DFT code and BoltzTraP2 26.3.1", "known_error": "In our tests on 28 metals, its plasma frequencies missed the measured ones by 13% in the median and were mostly too high, most of all in the magnets Fe and FeSn, at 1.7 and 2.6 times the measured."}, "notes": ["BoltzTraP2 interpolated the bands from 433 irreducible k-points. The sums over the Fermi surface are at 300 K, without spin–orbit coupling. The plasma frequency is Drude's, unscreened. All electrons are taken to have one mean free path λ, which isn't calculated. Correlations that make electrons heavier are left out.", "These figures depend on the U, and this method can leave a real Mott insulator metallic.", "These are the figures of the magnetic order that is given, and can change much with that order.", "The remaining notes are on the crystal's structure and ground state.", "r²SCAN+U can choose the wrong magnetic order, or give one to a crystal that really has none."], "caution": "The crystal's structure or ground state is in some doubt; see the notes after the results.", "values": {"plasma_frequency_eV": 2.6, "rms_fermi_velocity_1e5_m_per_s": 4.14, "resistivity_times_mean_free_path_1e-16_ohm_m2": 33.0, "spin_polarisation_of_current_percent": 100}, "structure": {"cell": {"a": 7.373}, "sites": [["Ag", "6b", 0, 0.5, 0.5], ["Y", "2a", 0, 0, 0], ["Ni", "8c", 0.25, 0.25, 0.25], ["O", "24g", 0, 0.1782, 0.2931]], "relaxed_in": "r²SCAN+U (U = 2.4 eV on Ni)", "starting_structure": "a calculated one from the Open Quantum Materials Database"}, "ground_state": {"method": "r²SCAN+U", "program": "dft", "energy_above_hull_meV_per_atom": 0, "magnetic_order": "ferromagnetic"}, "notes_on_the_results": {"notes": ["The mean plasma frequency is 2.60 eV for the majority spin and 0.00 eV for the minority spin, which add in squares. In these sums the two spins have 0.15 and 0.00 states per eV and atom. With one relaxation time, the current's spin polarisation is 100%, in favour of the majority spin.", "The remaining notes are on the crystal's structure and ground state.", "The Ni ions lie on a symmetry axis and, by a rough count from the net moment, may have their d level partly filled, and no run started from a Jahn–Teller distortion that alternates from ion to ion. So r²SCAN+U could have missed a gap that needs such a distortion, or an order of the orbitals or charges.", "The crystal comes out as a metal with its U, which suits insulators: a U favours moments, and an order of charges or orbitals that would open a gap can be missed."]}, "run_times": {"this_property": ["r²SCAN+U single point with band energies, 8 runs (20 atoms, 8×8×8 k-mesh, spin-polarised): from 18 s (bands at 35 k-points) to 67 s (bands at 320 k-points) on 16 vCPUs (AMD EPYC), summing to 5.5 min.", "BoltzTraP2, band interpolation and Boltzmann transport, 4 runs (20 atoms, 8 bands): from 4 s (159 irreducible k-points) to 7 s (433 irreducible k-points) on 4 vCPUs (AMD EPYC), summing to 21 s.", "Together these used 90 vCPU-minutes."]}}